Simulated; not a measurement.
{"formula": "FeRh2Se4", "space_group": "C2/m", "property": "dielectric response", "method": {"name": "r²SCAN+U (U = 2.5 eV on Fe) finite displacements for the vibrations and the Born charges, by forces and Berry phases, and PBEsol+U (U = 3.5 eV on Fe) perturbation theory for the electronic permittivity, at 0 K, in its magnetic order", "program": "dft", "known_error": "In our tests on magnetic insulators, nearly all with a U, PBEsol's electronic permittivity on its own structures was typically 17% above the measured one (17 crystals, whose mean errors ran from 5 to 40%), and in CrN, where it stood in as it does here, both permittivities were about 35% above those of one measured film."}, "notes": ["The remaining notes are on the crystal's structure and ground state.", "A non-collinear magnetic order, of which none was calculated, may be lower.", "r²SCAN's large moments can open a gap in a chalcogenide or pnictide of Fe, Co or Ni that is really a metal, as FeSe is, though a real gap may also be over twice as wide.", "r²SCAN can choose the wrong magnetic order, or give one to a crystal that really has none."], "caution": "Some of these results are doubtful; see the notes after them.", "values": {"static_permittivity": null, "electronic_permittivity": null, "ionic_permittivity": null, "refractive_index": null, "principal_refractive_indices": null, "birefringence": null, "reflectance_below_the_gap": null, "electronic_polarisability_Å3_per_formula_unit": null, "static_permittivity_tensor": null, "electronic_permittivity_tensor": null, "born_charges_e": null, "infrared_active_frequencies_cm-1": null, "permittivity_that_each_adds": null, "other_optical_frequencies_cm-1": null, "highest_polar_longitudinal_frequency_cm-1": null}, "structure": {"cell": {"a": 12.927, "b": 3.718, "c": 6.471, "beta": 120.75}, "sites": [["Fe", "2a", 0, 0, 0], ["Rh", "4i", 0.2559, 0, 0.2649], ["Se", "4i", 0.1328, 0, 0.4598], ["Se", "4i", 0.3676, 0, 0.0354]], "relaxed_in": "r²SCAN", "starting_structure": "a calculated one from the Materials Project"}, "ground_state": {"method": "r²SCAN", "program": "dft", "energy_above_hull_meV_per_atom": 41, "magnetic_order": "antiferromagnetic"}, "notes_on_the_results": {"notes": ["In r²SCAN the gap is under 0.3 eV, so the crystal was relaxed again in r²SCAN+U, with a U of 2.5 eV on Fe. These results are for that crystal, and the structure that is given is the one from which it began. The new cell is 2.6% larger, and its gap on the k-mesh is 0.48 eV.", "The numbers that follow are only as calculated, and are too unsure to count as results. In PBEsol+U the gap is only 0.06 eV, under our limit of 0.1 eV, below which the response to a field may not be converged. The response to a field didn't converge with the k-points. The DFT code puts the error of ε∞ at 4.2.", "Perturbation theory here doesn't take r²SCAN with spin, so the electronic permittivity is PBEsol+U's, on the same structure. HSE06 gave no electronic permittivity. The response to a field didn't converge with the k-points of our usual mesh, and no finer one was run. So PBEsol stood in for HSE06, with a U of 3.5 eV on Fe. In our tests PBEsol+U's value was 8 to 34% above HSE06's in seven magnets, and 81% in one with a narrow gap, so it doesn't compare well with another crystal's in HSE06.", "Electronic permittivity ε∞, with the ions held: 38.27 along b, and from 34.62 to 37.37 in the plane of a and c, with a mean of 36.75. Well below the gap and above the vibrations, the mean gives a refractive index of 6.062, and the birefringence is 0.303.", "Born charges in e, as means over directions: Fe +2.59 (principal values +1.12, +2.52 and +4.12), Rh +1.62 (principal values +0.26, +2.22 and +2.40), Se1 −0.75 (principal values −1.27, −0.70 and −0.27), Se2 −2.17 (principal values −3.21, −1.82 and −1.48).", "Static permittivity, with the ions free and the cell held: 43.3 along b, and from 36.9 to 42.0 in the plane of a and c, with a mean of 40.8. Of the 4.01 that the ions add to the mean permittivity, 1.25 comes from the vibration at 171 cm⁻¹ (kinetic energy 84% Se and 14% Fe), 0.65 from that at 142 cm⁻¹ (52% Fe and 44% Se) and 0.58 from that at 168 cm⁻¹ (58% Se, 24% Fe and 18% Rh). The lowest vibration that adds 0.1 or more is at 104 cm⁻¹ (75% Fe, 13% Rh and 13% Se), and adds 0.10. The polar vibrations' mean frequency, weighted by what each adds and taken over inverse squares, is 165 cm⁻¹.", "Optical vibrations at Γ, without the longitudinal shift, run from 98 to 244 cm⁻¹, and number 18. The lowest optical vibration's kinetic energy is 61% Se and 39% Rh, and the highest one's 58% Se and 38% Rh. With the field that a long polar wave brings, the highest frequency in any direction is 247 cm⁻¹.", "A comparison in PBEsol, with a U of 3.5 eV on Fe, on the crystal relaxed again, gave no result. In PBEsol+U the crystal has no gap, so it screens a steady field completely. That relaxation, and any run in PBEsol with phonons or Berry phases, count in this record's times, but not in its values."]}, "run_times": {"this_property": ["r²SCAN+U single point, 4 runs (14 atoms, spin-polarised): from 11 s (24 k-points, light settings) to 62 s (36 k-points) on 4 vCPUs (AMD EPYC), summing to 1.7 min.", "r²SCAN+U single point, 2 runs (14 atoms, spin-polarised): 16 s (150 k-points) and 22 s (192 k-points) on 16 vCPUs (AMD EPYC).", "r²SCAN+U search for the lowest filling of the orbitals, 2 runs (14 atoms, 12 k-points, spin-polarised, light settings): 20 s to 4.0 min each on 4 vCPUs (AMD EPYC).", "r²SCAN+U relaxation (14 atoms, 72 k-points, spin-polarised, 6 steps): 20 s on 16 vCPUs (AMD EPYC).", "r²SCAN+U single point with band energies, 3 runs (14 atoms, 150 k-points, spin-polarised): from 12 s (bands at 11 k-points) to 36 s (bands at 151 k-points) on 16 vCPUs (AMD EPYC), summing to 66 s.", "r²SCAN+U finite-difference Γ-point phonons with their ground state (14 atoms, 150 k-points, spin-polarised): 29 min on 16 vCPUs (AMD EPYC).", "r²SCAN+U single point with Berry-phase polarisation, 15 runs (14 atoms, 240 k-points, spin-polarised): 2.8 to 7.4 min each on 16 vCPUs (AMD EPYC), summing to 79 min.", "HSE06 single point (14 atoms, 30 k-points, spin-polarised): 8.9 min on 16 vCPUs (AMD EPYC).", "HSE06 DFPT permittivity and Born charges with their ground state (14 atoms, 30 k-points, spin-polarised): 52 min on 32 vCPUs (AMD EPYC).", "PBEsol+U single point, 6 runs (14 atoms, spin-polarised): from 7 s (24 k-points, light settings) to 54 s (36 k-points) on 4 vCPUs (AMD EPYC), summing to 1.7 min.", "PBEsol+U single point, 3 runs (14 atoms, spin-polarised): from 12 s (150 k-points) to 22 s (336 k-points) on 16 vCPUs (AMD EPYC), summing to 49 s.", "PBEsol+U search for the lowest filling of the orbitals, 3 runs (14 atoms, 12 k-points, spin-polarised, light settings): 9 s to 2.3 min each on 4 vCPUs (AMD EPYC), summing to 2.7 min.", "PBEsol+U single point with band energies, 8 runs (14 atoms, spin-polarised): from 12 s (150 k-points, bands at 25 k-points) to 35 s (336 k-points, bands at 234 k-points) on 16 vCPUs (AMD EPYC), summing to 3.0 min.", "PBEsol+U DFPT permittivity and Born charges with their ground state, 2 runs (14 atoms, spin-polarised): 18 min (150 k-points, 840-point k-mesh for the field's response in a reduced basis) and 86 min (540 k-points) on 32 vCPUs (Intel Xeon).", "PBEsol+U relaxation (14 atoms, 72 k-points, spin-polarised, 7 steps): 19 s on 16 vCPUs (AMD EPYC).", "Together these used 117 vCPU-hours."]}}